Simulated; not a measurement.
{"formula": "SrHfO3", "space_group": "P4/mbm", "property": "lattice thermal conductivity", "of": {"temperature_K": 300}, "method": {"name": "harmonic phonons by finite displacements in r²SCAN", "program": "Our DFT code for the forces and phonopy 4.13 for the interpolation, with our own scripts for the force constants and sums", "known_error": "In our tests of r²SCAN, 11 of 136 crystals with a measured structure had an imaginary mode, and in 7 crystals whose lowest mode was at 20i to 73i cm⁻¹, VASP's lay within 9 cm⁻¹ of it."}, "notes": ["The values leave out spin–orbit coupling.", "The remaining notes are on the crystal's structure and ground state.", "The gap in r²SCAN is typically 20 to 30% too narrow, by our tests."], "caution": "Some of these results are doubtful; see the notes after them.", "structure": {"cell": {"a": 5.748, "c": 4.152}, "sites": [["Sr", "2c", 0, 0.5, 0.5], ["Hf", "2a", 0, 0, 0], ["O", "2b", 0, 0, 0.5], ["O", "4g", 0.1983, 0.6983, 0]], "relaxed_in": "r²SCAN", "starting_structure": "a calculated one from the Materials Project"}, "values": {"conductivity_W_per_m_K": null}, "ground_state": {"method": "r²SCAN", "program": "our DFT code", "energy_above_hull_meV_per_atom": 13, "magnetic_order": "none"}, "notes_on_the_results": {"notes": ["No conductivity was calculated, since the Boltzmann equation needs every phonon to be real.", "There are imaginary modes at 2 of the 12 wavevectors that were calculated. The lowest calculated mode is 105i cm⁻¹ at Z. It has 87% of its kinetic energy on O and 13% on Sr. O moves furthest. So the crystal would distort at 0 K, unless zero-point motion prevents it. Heat can make such a structure stable, which harmonic phonons can't show.", "The remaining notes are on the crystal's structure and ground state.", "The crystal lies 13 meV per atom above another structure of this formula, one from the Materials Project in space group Pnma."]}, "run_times": {"this_property": ["Our DFT code, r²SCAN single point, 27 runs: from 9 s (10 atoms, 64 k-points) to 25 s (20 atoms, 32 k-points) on 4 vCPUs (AMD EPYC), summing to 8.6 min.", "Our DFT code, r²SCAN single point, 29 runs (40 atoms, 16 k-points): 13 to 20 s each on 16 vCPUs (AMD EPYC), summing to 7.9 min.", "Our DFT code, r²SCAN DFPT permittivity and Born charges with their ground state (10 atoms, 72 k-points, further k-points of its own for the field's response): 22 s on 4 vCPUs (AMD EPYC).", "phonopy, phonon spectrum and thermal properties from given force constants (10 atoms): 2 s on 4 vCPUs (AMD EPYC).", "phonopy, phonon density of states from given force constants (10 atoms): 2 s on 4 vCPUs (AMD EPYC).", "Together these used 2.7 vCPU-hours."]}}